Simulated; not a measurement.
{"formula": "La3CoO6", "space_group": "Cmc2_1", "property": "magnetic ground state among collinear orders", "method": {"name": "r²SCAN+U (U = 2.3 eV on Co)", "program": "dft", "known_error": "On oxides and halides with a U in our tests, it told rightly whether a magnet has a net moment or is an antiferromagnet in 158 of 184, missed measured ordered moments by 0.3 μB on average, and gave an order to 10 of 11 that really have none. Its competing phases and elements may have used one too. Put on one zero, their energies agreed within 0.13 meV per atom in nine of ten, but about one magnetic run in fifty ended in another state."}, "notes": ["The moments are spins alone, and a site's is that within a sphere whose radius is about 0.4 of its atom's shortest bond.", "A label such as O1 counts that element's sites, in the structure's order.", "In our tests on oxides, the gap in r²SCAN with a U missed measured ones by 0.5 eV on average, and was about as often too wide as too narrow."], "caution": "Some of these results are doubtful; see the notes after them.", "values": {"magnetic_order": "ferromagnetic", "kind_of_order_is_decided_in_this_method": true, "net_moment_μB_per_formula_unit": 4.0, "magnetisation_T": 0.29, "site_moments_μB": {"Co": 2.78, "O1": 0.21, "O2": 0.27, "O3": 0.16}, "list_of_orders": [{"order": "parallel spins", "energy_meV_per_magnetic_atom": 0}, {"order": "spins opposed in none of the Co–Co pairs at 5.23 Å and half at 5.71 Å", "energy_meV_per_magnetic_atom": 0.5}, {"order": "spins opposed in none of the Co–Co pairs at 5.23 Å and all at 5.71 Å", "energy_meV_per_magnetic_atom": 1.0}, {"order": "spins opposed in 1/4 of the Co–Co pairs at 5.23 Å and 1/4 at 5.71 Å", "energy_meV_per_magnetic_atom": 1.2}, {"order": "spins opposed in all of the Co–Co pairs at 5.23 Å and none at 5.71 Å", "energy_meV_per_magnetic_atom": 3.2}]}, "structure": {"cell": {"a": 9.418, "b": 11.808, "c": 5.691}, "sites": [["La", "4a", 0, 0.1055, 0], ["La", "8b", 0.1972, 0.3898, 0.0411], ["Co", "4a", 0, 0.3144, 0.5754], ["O", "4a", 0, 0.2847, 0.2601], ["O", "4a", 0, 0.4524, 0.7223], ["O", "8b", 0.1514, 0.2403, 0.7472], ["O", "8b", 0.1593, 0.012, 0.2746]], "relaxed_in": "r²SCAN+U (U = 2.3 eV on Co)", "starting_structure": "a calculated one from the Open Quantum Materials Database"}, "ground_state": {"method": "r²SCAN+U", "program": "dft", "energy_above_hull_meV_per_atom": 9}, "notes_on_the_results": {"notes": ["By their coarse meshes of k-points, the list's energies can be several meV off.", "This is the lowest state found from nine collinear starts. The list's distances and energies, per Co, are from rougher runs with fewer k-points, on the structure relaxed from parallel spins. With the full k-points, and relaxed only where that promised a gain, the best other state lies 0.5 meV per Co higher. The list leaves out further states, from +2.5 up.", "The electrons with a U may settle in several states, and this is the lowest that a search found in this cell."]}}